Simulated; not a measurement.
{"material": "amorphous Sr₀.₈Ti₀.₂O₁.₂ on GaN", "family": "amorphous insulators on GaN and silicon carbide", "design": {"channel": "GaN", "host": "Sr", "guest": "Ti", "share": 0.2, "nitrogen": 0}, "what": "one periodic stack of amorphous Sr₀.₈Ti₀.₂O₁.₂ and GaN(0001), with two interfaces", "formula": "Ga120Sr40Ti10H18N120O69", "method": "Quenched from the melt with the learned potential PET-MAD, and partly relaxed in r²SCAN with the channel's inner planes held. The barriers use this stack's line-up, HSE06 edges for the channel, and dielectric-dependent PBE0 edges for the vibrating glass. The channel is two mirrored halves, whose backs are capped with hydrogen and face each other across a gap.", "check_against_measurements": {"summary": "Barriers for holes were compared with 18 photoemission values from three groups, mostly of simple oxides on GaN. A change of insulator within one group's values was 0.63 eV off, against 1.03 eV for predicting no change, but among the metal oxides alone it was hardly better than predicting no change. Barriers for electrons failed the same check (1.6 eV off, no better than no change), and oxynitrides, the interface's own dipole and the other properties are unchecked.", "properties": {"barrier for holes": {"bar": "missed, with an error in a change of 0.63 eV, where 0.5 was allowed and predicting no change gives 1.03", "least_change_taken_as_resolved": "0.65 eV"}}, "failed": {"barrier for electrons": "an error in a change of 1.63 eV, against a bar of 0.50 and 1.60 for predicting no change"}}, "known_limit": "Against 12 measured cases on GaN and SiC, ten of this method's conduction edges were within about 0.8 eV, as often high as low. MgO's was about 3 eV too low, and that of an oxide of Al and Ti 1.5 eV too high. So a change in the barrier for electrons between insulators was no better than predicting none.", "caveats": ["By our own rule, a cell is partly crystallised if its cations' strongest Bragg peak is over half a perfect crystal's. Glassy ones have 0.15 to 0.4 of it, and some lie between.", "The hybrid's gaps of these glasses can miss those of real films by about 2 eV either way. Silica's is 9.9 eV against a measured 8.9 (Afanas'ev and Stesmans, 2000), and MgO's barriers on GaN are 2.3 eV for holes and 0.1 for electrons, against a measured 1.2 and 2.8 (Supardan and colleagues, 2019)."], "quench_ps": 13.8, "partly_crystallised": false, "strongest_bragg_peak_of_the_cations": 0.255, "barriers_ev": {"electrons": 1.831, "holes": 0.047}, "r2scan_gap_at_one_k_point_ev": 1.453, "largest_force_left_ev_angstrom": 0.144, "structure_from_learned_potential": {"lattice_angstrom": [[9.567, 5.524, 0.0], [-9.567, 5.524, 0.0], [0.0, 0.0, 51.852]], "sites_fractional": [["Ga", 0.0001, 0.4984, 0.5333], ["Ga", 0.1706, 0.8388, 0.5345], ["Ga", 0.9944, 0.9989, 0.5454], ["Ga", 0.1765, 0.3378, 0.5427], ["Ga", 0.334, 0.6691, 0.5428], ["Ga", 0.3237, 0.1639, 0.5445], ["Ga", 0.5064, 0.5177, 0.5409], ["Ga", 0.6556, 0.809, 0.5408], ["Ga", 0.5094, 0.0028, 0.5408], ["Ga", 0.6597, 0.3373, 0.5423], ["Ga", 0.8528, 0.6665, 0.5409], ["Ga", 0.8375, 0.1774, 0.5427], ["N", 0.1677, 0.6686, 0.5282], ["N", 0.3409, 0.0036, 0.529], ["N", 0.159, 0.1627, 0.5299], ["N", 0.3365, 0.5086, 0.5284], ["N", 0.5, 0.8312, 0.5289], ["N", 0.4907, 0.3362, 0.5306], ["N", 0.6854, 0.6643, 0.5268], ["N", 0.8236, 0.9952, 0.5319], ["N", 0.6686, 0.174, 0.5293], ["N", 0.8314, 0.4931, 0.5271], ["N", 0.0058, 0.842, 0.5283], ["N", 0.0086, 0.3354, 0.5282], ["Ga", 0.1689, 0.6672, 0.4894], ["Ga", 0.3367, 0.0034, 0.4907], ["Ga", 0.1654, 0.1654, 0.4922], ["Ga", 0.3334, 0.5006, 0.4911], ["Ga", 0.5002, 0.8329, 0.4911], ["Ga", 0.498, 0.3336, 0.4922], ["Ga", 0.6685, 0.6661, 0.4902], ["Ga", 0.8323, 0.9991, 0.4927], ["Ga", 0.6677, 0.1684, 0.4915], ["Ga", 0.8305, 0.4989, 0.4898], ["Ga", 0.9984, 0.8351, 0.4905], ["Ga", 0.0013, 0.3308, 0.4903], ["N", 0.0, 0.5, 0.4787], ["N", 0.1667, 0.8333, 0.4787], ["N", 0.0, 0.0, 0.4787], ["N", 0.1667, 0.3333, 0.4787], ["N", 0.3333, 0.6667, 0.4787], ["N", 0.3333, 0.1667, 0.4787], ["N", 0.5, 0.5, 0.4787], ["N", 0.6667, 0.8333, 0.4787], ["N", 0.5, 0.0, 0.4787], ["N", 0.6667, 0.3333, 0.4787], ["N", 0.8333, 0.6667, 0.4787], ["N", 0.8333, 0.1667, 0.4787], ["Ga", 0.0, 0.5, 0.4409], ["Ga", 0.1667, 0.8333, 0.4409], ["Ga", 0.0, 0.0, 0.4409], ["Ga", 0.1667, 0.3333, 0.4409], ["Ga", 0.3333, 0.6667, 0.4409], ["Ga", 0.3333, 0.1667, 0.4409], ["Ga", 0.5, 0.5, 0.4409], ["Ga", 0.6667, 0.8333, 0.4409], ["Ga", 0.5, 0.0, 0.4409], ["Ga", 0.6667, 0.3333, 0.4409], ["Ga", 0.8333, 0.6667, 0.4409], ["Ga", 0.8333, 0.1667, 0.4409], ["N", 0.1667, 0.6667, 0.4286], ["N", 0.3333, 1.0, 0.4286], ["N", 0.1667, 0.1667, 0.4286], ["N", 0.3333, 0.5, 0.4286], ["N", 0.5, 0.8333, 0.4286], ["N", 0.5, 0.3333, 0.4286], ["N", 0.6667, 0.6667, 0.4286], ["N", 0.8333, 1.0, 0.4286], ["N", 0.6667, 0.1667, 0.4286], ["N", 0.8333, 0.5, 0.4286], ["N", 0.0, 0.8333, 0.4286], ["N", 1.0, 0.3333, 0.4286], ["Ga", 0.1667, 0.6667, 0.3908], ["Ga", 0.3333, 1.0, 0.3908], ["Ga", 0.1667, 0.1667, 0.3908], ["Ga", 0.3333, 0.5, 0.3908], ["Ga", 0.5, 0.8333, 0.3908], ["Ga", 0.5, 0.3333, 0.3908], ["Ga", 0.6667, 0.6667, 0.3908], ["Ga", 0.8333, 1.0, 0.3908], ["Ga", 0.6667, 0.1667, 0.3908], ["Ga", 0.8333, 0.5, 0.3908], ["Ga", 0.0, 0.8333, 0.3908], ["Ga", 1.0, 0.3333, 0.3908], ["N", 0.0, 0.5, 0.3785], ["N", 0.1667, 0.8333, 0.3785], ["N", 0.0, 0.0, 0.3785], ["N", 0.1667, 0.3333, 0.3785], ["N", 0.3333, 0.6667, 0.3785], ["N", 0.3333, 0.1667, 0.3785], ["N", 0.5, 0.5, 0.3785], ["N", 0.6667, 0.8333, 0.3785], ["N", 0.5, 0.0, 0.3785], ["N", 0.6667, 0.3333, 0.3785], ["N", 0.8333, 0.6667, 0.3785], ["N", 0.8333, 0.1667, 0.3785], ["Ga", 0.0, 0.5, 0.3408], ["Ga", 0.1667, 0.8333, 0.3408], ["Ga", 0.0, 0.0, 0.3408], ["Ga", 0.1667, 0.3333, 0.3408], ["Ga", 0.3333, 0.6667, 0.3408], ["Ga", 0.3333, 0.1667, 0.3408], ["Ga", 0.5, 0.5, 0.3408], ["Ga", 0.6667, 0.8333, 0.3408], ["Ga", 0.5, 0.0, 0.3408], ["Ga", 0.6667, 0.3333, 0.3408], ["Ga", 0.8333, 0.6667, 0.3408], ["Ga", 0.8333, 0.1667, 0.3408], ["N", 0.1667, 0.6667, 0.3284], ["N", 0.3333, 1.0, 0.3284], ["N", 0.1667, 0.1667, 0.3284], ["N", 0.3333, 0.5, 0.3284], ["N", 0.5, 0.8333, 0.3284], ["N", 0.5, 0.3333, 0.3284], ["N", 0.6667, 0.6667, 0.3284], ["N", 0.8333, 1.0, 0.3284], ["N", 0.6667, 0.1667, 0.3284], ["N", 0.8333, 0.5, 0.3284], ["N", 0.0, 0.8333, 0.3284], ["N", 1.0, 0.3333, 0.3284], ["H", 0.3333, 1.0, 0.3087], ["H", 0.1667, 0.1667, 0.3087], ["H", 0.3333, 0.5, 0.3087], ["H", 0.5, 0.8333, 0.3087], ["H", 0.6667, 0.6667, 0.3087], ["H", 0.6667, 0.1667, 0.3087], ["H", 0.8333, 0.5, 0.3087], ["H", 0.0, 0.8333, 0.3087], ["H", 1.0, 0.3333, 0.3087], ["Ga", 0.9996, 0.4921, 0.9986], ["Ga", 0.187, 0.8325, 0.0016], ["Ga", 0.0051, 0.9929, 0.9963], ["Ga", 0.16, 0.3292, 0.9978], ["Ga", 0.3504, 0.682, 0.9984], ["Ga", 0.3411, 0.1724, 0.9973], ["Ga", 0.5004, 0.5239, 0.0012], ["Ga", 0.6536, 0.8158, 0.0033], ["Ga", 0.4817, 0.9851, 0.0026], ["Ga", 0.6648, 0.3311, 0.0067], ["Ga", 0.8302, 0.6611, 0.9981], ["Ga", 0.8313, 0.1546, 0.9987], ["N", 0.1666, 0.6561, 0.0118], ["N", 0.3326, 0.0096, 0.0145], ["N", 0.1685, 0.1649, 0.0101], ["N", 0.3238, 0.4976, 0.0121], ["N", 0.5052, 0.8384, 0.0158], ["N", 0.5027, 0.3464, 0.0109], ["N", 0.6747, 0.6652, 0.015], ["N", 0.8308, 0.987, 0.0106], ["N", 0.6595, 0.158, 0.0102], ["N", 0.8353, 0.4967, 0.012], ["N", 0.0072, 0.8253, 0.01], ["N", 0.9918, 0.3236, 0.0122], ["Ga", 0.1668, 0.6646, 0.0497], ["Ga", 0.3325, 0.0017, 0.0512], ["Ga", 0.1667, 0.1664, 0.0485], ["Ga", 0.3307, 0.4993, 0.0497], ["Ga", 0.4999, 0.8328, 0.052], ["Ga", 0.4976, 0.3347, 0.0502], ["Ga", 0.668, 0.6661, 0.0515], ["Ga", 0.834, 0.9981, 0.0493], ["Ga", 0.6666, 0.1636, 0.0504], ["Ga", 0.8363, 0.5025, 0.0503], ["Ga", 0.0009, 0.8328, 0.0488], ["Ga", 0.9999, 0.3326, 0.0495], ["N", 0.0, 0.5, 0.0624], ["N", 0.1667, 0.8333, 0.0624], ["N", 0.0, 0.0, 0.0624], ["N", 0.1667, 0.3333, 0.0624], ["N", 0.3333, 0.6667, 0.0624], ["N", 0.3333, 0.1667, 0.0624], ["N", 0.5, 0.5, 0.0624], ["N", 0.6667, 0.8333, 0.0624], ["N", 0.5, 0.0, 0.0624], ["N", 0.6667, 0.3333, 0.0624], ["N", 0.8333, 0.6667, 0.0624], ["N", 0.8333, 0.1667, 0.0624], ["Ga", 0.0, 0.5, 0.1002], ["Ga", 0.1667, 0.8333, 0.1002], ["Ga", 0.0, 0.0, 0.1002], ["Ga", 0.1667, 0.3333, 0.1002], ["Ga", 0.3333, 0.6667, 0.1002], ["Ga", 0.3333, 0.1667, 0.1002], ["Ga", 0.5, 0.5, 0.1002], ["Ga", 0.6667, 0.8333, 0.1002], ["Ga", 0.5, 0.0, 0.1002], ["Ga", 0.6667, 0.3333, 0.1002], ["Ga", 0.8333, 0.6667, 0.1002], ["Ga", 0.8333, 0.1667, 0.1002], ["N", 0.1667, 0.6667, 0.1125], ["N", 0.3333, 1.0, 0.1125], ["N", 0.1667, 0.1667, 0.1125], ["N", 0.3333, 0.5, 0.1125], ["N", 0.5, 0.8333, 0.1125], ["N", 0.5, 0.3333, 0.1125], ["N", 0.6667, 0.6667, 0.1125], ["N", 0.8333, 1.0, 0.1125], ["N", 0.6667, 0.1667, 0.1125], ["N", 0.8333, 0.5, 0.1125], ["N", 0.0, 0.8333, 0.1125], ["N", 1.0, 0.3333, 0.1125], ["Ga", 0.1667, 0.6667, 0.1503], ["Ga", 0.3333, 1.0, 0.1503], ["Ga", 0.1667, 0.1667, 0.1503], ["Ga", 0.3333, 0.5, 0.1503], ["Ga", 0.5, 0.8333, 0.1503], ["Ga", 0.5, 0.3333, 0.1503], ["Ga", 0.6667, 0.6667, 0.1503], ["Ga", 0.8333, 1.0, 0.1503], ["Ga", 0.6667, 0.1667, 0.1503], ["Ga", 0.8333, 0.5, 0.1503], ["Ga", 0.0, 0.8333, 0.1503], ["Ga", 1.0, 0.3333, 0.1503], ["N", 0.0, 0.5, 0.1626], ["N", 0.1667, 0.8333, 0.1626], ["N", 0.0, 0.0, 0.1626], ["N", 0.1667, 0.3333, 0.1626], ["N", 0.3333, 0.6667, 0.1626], ["N", 0.3333, 0.1667, 0.1626], ["N", 0.5, 0.5, 0.1626], ["N", 0.6667, 0.8333, 0.1626], ["N", 0.5, 0.0, 0.1626], ["N", 0.6667, 0.3333, 0.1626], ["N", 0.8333, 0.6667, 0.1626], ["N", 0.8333, 0.1667, 0.1626], ["Ga", 0.0, 0.5, 0.2004], ["Ga", 0.1667, 0.8333, 0.2004], ["Ga", 0.0, 0.0, 0.2004], ["Ga", 0.1667, 0.3333, 0.2004], ["Ga", 0.3333, 0.6667, 0.2004], ["Ga", 0.3333, 0.1667, 0.2004], ["Ga", 0.5, 0.5, 0.2004], ["Ga", 0.6667, 0.8333, 0.2004], ["Ga", 0.5, 0.0, 0.2004], ["Ga", 0.6667, 0.3333, 0.2004], ["Ga", 0.8333, 0.6667, 0.2004], ["Ga", 0.8333, 0.1667, 0.2004], ["N", 0.1667, 0.6667, 0.2127], ["N", 0.3333, 1.0, 0.2127], ["N", 0.1667, 0.1667, 0.2127], ["N", 0.3333, 0.5, 0.2127], ["N", 0.5, 0.8333, 0.2127], ["N", 0.5, 0.3333, 0.2127], ["N", 0.6667, 0.6667, 0.2127], ["N", 0.8333, 1.0, 0.2127], ["N", 0.6667, 0.1667, 0.2127], ["N", 0.8333, 0.5, 0.2127], ["N", 0.0, 0.8333, 0.2127], ["N", 1.0, 0.3333, 0.2127], ["H", 0.3333, 1.0, 0.2324], ["H", 0.1667, 0.1667, 0.2324], ["H", 0.3333, 0.5, 0.2324], ["H", 0.5, 0.8333, 0.2324], ["H", 0.6667, 0.6667, 0.2324], ["H", 0.6667, 0.1667, 0.2324], ["H", 0.8333, 0.5, 0.2324], ["H", 0.0, 0.8333, 0.2324], ["H", 1.0, 0.3333, 0.2324], ["Ti", 0.5032, 0.7866, 0.8883], ["O", 0.3234, 0.6209, 0.8851], ["O", 0.4056, 0.0313, 0.6776], ["Sr", 0.6276, 0.6836, 0.7121], ["Sr", 0.6879, 0.764, 0.775], ["Sr", 0.019, 0.4248, 0.8102], ["O", 0.865, 0.807, 0.6906], ["O", 0.5529, 0.8065, 0.6822], ["Sr", 0.0343, 0.7821, 0.8127], ["O", 0.9177, 0.6551, 0.5729], ["O", 0.8269, 0.3533, 0.7401], ["O", 0.1466, 0.6428, 0.8398], ["Sr", 0.7042, 0.1053, 0.7644], ["Sr", 0.3382, 0.413, 0.8033], ["O", 0.182, 0.409, 0.8432], ["O", 0.8749, 0.6145, 0.6299], ["O", 0.1737, 0.3696, 0.6363], ["Sr", 0.3543, 0.3966, 0.6659], ["Ti", 0.9413, 0.3113, 0.9456], ["O", 0.3439, 0.8466, 0.9774], ["O", 0.9262, 0.0562, 0.7603], ["Ti", 0.9645, 0.9321, 0.8797], ["O", 0.7601, 0.2701, 0.93], ["O", 0.8433, 0.0359, 0.6401], ["Sr", 0.1492, 0.1796, 0.6062], ["O", 0.8898, 0.4441, 0.6826], ["O", 0.81, 0.2963, 0.8695], ["Sr", 0.2016, 0.1634, 0.9346], ["Sr", 0.1622, 0.2919, 0.7484], ["Sr", 0.7687, 0.0091, 0.5969], ["O", 0.6559, 0.3717, 0.5769], ["O", 0.2262, 0.3633, 0.576], ["O", 0.5085, 0.9034, 0.8632], ["Sr", 0.4483, 0.0094, 0.9378], ["O", 0.1417, 0.3349, 0.9631], ["O", 0.7179, 0.4595, 0.9002], ["Sr", 0.2802, 0.9753, 0.8787], ["Sr", 0.8697, 0.4228, 0.5974], ["Sr", 0.3552, 0.5393, 0.6065], ["O", 0.3029, 0.6963, 0.5775], ["O", 0.892, 0.8486, 0.9103], ["O", 0.7799, 0.6361, 0.9643], ["Sr", 0.5052, 0.4632, 0.8821], ["Sr", 0.0797, 0.5842, 0.7468], ["Sr", 0.6007, 0.4142, 0.9441], ["O", 0.6085, 0.2479, 0.801], ["O", 0.8948, 0.1759, 0.8088], ["O", 0.5101, 0.6753, 0.9772], ["O", 0.5539, 0.4361, 0.6975], ["Ti", 0.8985, 0.3357, 0.7085], ["O", 0.1076, 0.9375, 0.6482], ["O", 0.8333, 0.1675, 0.692], ["O", 0.5349, 0.999, 0.5765], ["Sr", 0.7604, 0.8871, 0.9417], ["Sr", 0.6992, 0.5911, 0.5971], ["O", 0.5968, 0.5137, 0.7934], ["O", 0.1892, 0.8201, 0.7782], ["Sr", 0.6693, 0.1098, 0.8339], ["O", 0.04, 0.3325, 0.9173], ["O", 0.4138, 0.6425, 0.8259], ["O", 0.5436, 0.5346, 0.6338], ["O", 0.0797, 0.3995, 0.7165], ["Sr", 0.4929, 0.1739, 0.6038], ["Sr", 0.379, 0.759, 0.7856], ["O", 0.3252, 0.9112, 0.6164], ["Sr", 0.6106, 0.0223, 0.6598], ["Sr", 0.404, 0.8538, 0.7152], ["Sr", 0.6832, 0.7691, 0.6508], ["Sr", 0.0107, 0.2411, 0.8736], ["O", 0.1918, 0.4828, 0.7775], ["O", 0.8388, 0.1388, 0.9634], ["O", 0.8591, 0.9948, 0.8639], ["O", 0.5084, 0.7545, 0.7466], ["O", 0.6126, 0.9313, 0.8004], ["Sr", 0.4285, 0.1968, 0.7138], ["Sr", 0.6816, 0.4245, 0.6578], ["Ti", 0.2775, 0.0657, 0.661], ["O", 0.8851, 0.8867, 0.806], ["O", 0.4, 0.1807, 0.964], ["O", 0.2885, 0.1104, 0.5778], ["Sr", 0.6502, 0.4319, 0.7497], ["O", 0.7895, 0.6747, 0.7463], ["O", 0.374, 0.2794, 0.753], ["O", 0.5358, 0.8258, 0.6181], ["O", 0.1571, 0.1578, 0.796], ["O", 0.1378, 0.7567, 0.7146], ["O", 0.9883, 0.4785, 0.9628], ["O", 0.5148, 0.1659, 0.8966], ["O", 0.49, 0.0635, 0.7438], ["Sr", 0.8841, 0.5594, 0.8632], ["O", 0.2265, 0.919, 0.9204], ["O", 0.0053, 0.9709, 0.9617], ["O", 0.8641, 0.5285, 0.8138], ["O", 0.559, 0.6624, 0.5685], ["O", 0.2252, 0.148, 0.6869], ["Sr", 0.6731, 0.8152, 0.8362], ["Ti", 0.2748, 0.5954, 0.8494], ["Sr", 0.3602, 0.0912, 0.7782], ["Sr", 0.0711, 0.8353, 0.6042], ["Sr", 0.9688, 0.0396, 0.6779], ["Ti", 0.6711, 0.429, 0.8129], ["O", 0.8664, 0.2269, 0.5765], ["Sr", 0.0066, 0.7716, 0.9396], ["Ti", 0.7004, 0.2866, 0.8976], ["O", 0.5343, 0.8482, 0.9213], ["O", 0.7134, 0.2539, 0.6315], ["Ti", 0.9669, 0.0697, 0.795], ["O", 0.962, 0.9691, 0.5805], ["O", 0.6267, 0.4356, 0.8456], ["O", 0.6086, 0.7128, 0.8791], ["Sr", 0.2915, 0.5299, 0.9335], ["Sr", 0.0033, 0.8513, 0.7333], ["O", 0.406, 0.4082, 0.9238], ["Sr", 0.0048, 0.707, 0.6736], ["Sr", 0.9384, 0.2946, 0.65], ["O", 0.3621, 0.2107, 0.6388], ["O", 0.1282, 0.0952, 0.8864], ["Ti", 0.4178, 0.8516, 0.5978], ["O", 0.0164, 0.8224, 0.8607]]}, "structure_after_r2scan": {"lattice_angstrom": [[9.567, 5.524, 0.0], [-9.567, 5.524, 0.0], [0.0, 0.0, 51.852]], "sites_fractional": [["Ga", 0.9986, 0.4984, 0.5343], ["Ga", 0.1688, 0.8388, 0.5355], ["Ga", 0.9923, 0.0002, 0.5459], ["Ga", 0.1754, 0.3388, 0.5428], ["Ga", 0.3329, 0.6697, 0.5427], ["Ga", 0.3224, 0.1648, 0.5444], ["Ga", 0.5048, 0.5178, 0.541], ["Ga", 0.6541, 0.81, 0.541], ["Ga", 0.5076, 0.0042, 0.541], ["Ga", 0.6576, 0.3381, 0.5429], ["Ga", 0.8498, 0.6671, 0.5413], ["Ga", 0.8356, 0.1787, 0.5429], ["N", 0.1658, 0.6688, 0.5281], ["N", 0.3389, 0.0037, 0.5291], ["N", 0.1575, 0.1636, 0.5298], ["N", 0.3355, 0.5091, 0.5283], ["N", 0.499, 0.8327, 0.529], ["N", 0.4896, 0.3371, 0.5304], ["N", 0.6834, 0.6654, 0.5269], ["N", 0.822, 0.9965, 0.5319], ["N", 0.6668, 0.1751, 0.5293], ["N", 0.8304, 0.4942, 0.5276], ["N", 0.0041, 0.8423, 0.5287], ["N", 0.0071, 0.3358, 0.5282], ["Ga", 0.1685, 0.6672, 0.4898], ["Ga", 0.3362, 0.0031, 0.491], ["Ga", 0.1649, 0.1655, 0.4924], ["Ga", 0.3333, 0.5006, 0.4913], ["Ga", 0.5001, 0.8332, 0.4914], ["Ga", 0.4977, 0.3337, 0.4923], ["Ga", 0.6685, 0.6663, 0.4904], ["Ga", 0.8319, 0.9992, 0.4929], ["Ga", 0.6674, 0.1687, 0.4917], ["Ga", 0.8304, 0.4989, 0.4903], ["Ga", 0.9985, 0.8353, 0.4909], ["Ga", 0.0013, 0.3312, 0.4906], ["N", 0.0, 0.5, 0.4787], ["N", 0.1667, 0.8333, 0.4787], ["N", 0.0, 0.0, 0.4787], ["N", 0.1667, 0.3333, 0.4787], ["N", 0.3333, 0.6667, 0.4787], ["N", 0.3333, 0.1667, 0.4787], ["N", 0.5, 0.5, 0.4787], ["N", 0.6667, 0.8333, 0.4787], ["N", 0.5, 0.0, 0.4787], ["N", 0.6667, 0.3333, 0.4787], ["N", 0.8333, 0.6667, 0.4787], ["N", 0.8333, 0.1667, 0.4787], ["Ga", 0.0, 0.5, 0.4409], ["Ga", 0.1667, 0.8333, 0.4409], ["Ga", 0.0, 0.0, 0.4409], ["Ga", 0.1667, 0.3333, 0.4409], ["Ga", 0.3333, 0.6667, 0.4409], ["Ga", 0.3333, 0.1667, 0.4409], ["Ga", 0.5, 0.5, 0.4409], ["Ga", 0.6667, 0.8333, 0.4409], ["Ga", 0.5, 0.0, 0.4409], ["Ga", 0.6667, 0.3333, 0.4409], ["Ga", 0.8333, 0.6667, 0.4409], ["Ga", 0.8333, 0.1667, 0.4409], ["N", 0.1667, 0.6667, 0.4286], ["N", 0.3333, 1.0, 0.4286], ["N", 0.1667, 0.1667, 0.4286], ["N", 0.3333, 0.5, 0.4286], ["N", 0.5, 0.8333, 0.4286], ["N", 0.5, 0.3333, 0.4286], ["N", 0.6667, 0.6667, 0.4286], ["N", 0.8333, 1.0, 0.4286], ["N", 0.6667, 0.1667, 0.4286], ["N", 0.8333, 0.5, 0.4286], ["N", 0.0, 0.8333, 0.4286], ["N", 1.0, 0.3333, 0.4286], ["Ga", 0.1667, 0.6667, 0.3908], ["Ga", 0.3333, 1.0, 0.3908], ["Ga", 0.1667, 0.1667, 0.3908], ["Ga", 0.3333, 0.5, 0.3908], ["Ga", 0.5, 0.8333, 0.3908], ["Ga", 0.5, 0.3333, 0.3908], ["Ga", 0.6667, 0.6667, 0.3908], ["Ga", 0.8333, 1.0, 0.3908], ["Ga", 0.6667, 0.1667, 0.3908], ["Ga", 0.8333, 0.5, 0.3908], ["Ga", 0.0, 0.8333, 0.3908], ["Ga", 1.0, 0.3333, 0.3908], ["N", 0.0, 0.5, 0.3785], ["N", 0.1667, 0.8333, 0.3785], ["N", 0.0, 0.0, 0.3785], ["N", 0.1667, 0.3333, 0.3785], ["N", 0.3333, 0.6667, 0.3785], ["N", 0.3333, 0.1667, 0.3785], ["N", 0.5, 0.5, 0.3785], ["N", 0.6667, 0.8333, 0.3785], ["N", 0.5, 0.0, 0.3785], ["N", 0.6667, 0.3333, 0.3785], ["N", 0.8333, 0.6667, 0.3785], ["N", 0.8333, 0.1667, 0.3785], ["Ga", 0.0, 0.5, 0.3408], ["Ga", 0.1667, 0.8333, 0.3408], ["Ga", 0.0, 0.0, 0.3408], ["Ga", 0.1667, 0.3333, 0.3408], ["Ga", 0.3333, 0.6667, 0.3408], ["Ga", 0.3333, 0.1667, 0.3408], ["Ga", 0.5, 0.5, 0.3408], ["Ga", 0.6667, 0.8333, 0.3408], ["Ga", 0.5, 0.0, 0.3408], ["Ga", 0.6667, 0.3333, 0.3408], ["Ga", 0.8333, 0.6667, 0.3408], ["Ga", 0.8333, 0.1667, 0.3408], ["N", 0.1667, 0.6667, 0.3284], ["N", 0.3333, 1.0, 0.3284], ["N", 0.1667, 0.1667, 0.3284], ["N", 0.3333, 0.5, 0.3284], ["N", 0.5, 0.8333, 0.3284], ["N", 0.5, 0.3333, 0.3284], ["N", 0.6667, 0.6667, 0.3284], ["N", 0.8333, 1.0, 0.3284], ["N", 0.6667, 0.1667, 0.3284], ["N", 0.8333, 0.5, 0.3284], ["N", 0.0, 0.8333, 0.3284], ["N", 1.0, 0.3333, 0.3284], ["H", 0.3333, 1.0, 0.3087], ["H", 0.1667, 0.1667, 0.3087], ["H", 0.3333, 0.5, 0.3087], ["H", 0.5, 0.8333, 0.3087], ["H", 0.6667, 0.6667, 0.3087], ["H", 0.6667, 0.1667, 0.3087], ["H", 0.8333, 0.5, 0.3087], ["H", 0.0, 0.8333, 0.3087], ["H", 1.0, 0.3333, 0.3087], ["Ga", 0.0016, 0.4954, 0.9984], ["Ga", 0.1872, 0.8337, 0.002], ["Ga", 0.0027, 0.9918, 0.995], ["Ga", 0.1615, 0.3337, 0.9985], ["Ga", 0.3489, 0.6811, 0.999], ["Ga", 0.3384, 0.171, 0.997], ["Ga", 0.5004, 0.5249, 0.0009], ["Ga", 0.6539, 0.8178, 0.0019], ["Ga", 0.481, 0.9858, 0.0023], ["Ga", 0.6649, 0.332, 0.0063], ["Ga", 0.829, 0.6611, 0.9974], ["Ga", 0.8341, 0.1592, 0.9987], ["N", 0.1676, 0.6579, 0.0124], ["N", 0.333, 0.0108, 0.0147], ["N", 0.1663, 0.1649, 0.0098], ["N", 0.3261, 0.5001, 0.0128], ["N", 0.5052, 0.8389, 0.0154], ["N", 0.5017, 0.3461, 0.0106], ["N", 0.6751, 0.6672, 0.0146], ["N", 0.8309, 0.989, 0.01], ["N", 0.6596, 0.1589, 0.0103], ["N", 0.8353, 0.4978, 0.0117], ["N", 0.0065, 0.8255, 0.0097], ["N", 0.9931, 0.3277, 0.0126], ["Ga", 0.1668, 0.6646, 0.0498], ["Ga", 0.3327, 0.0018, 0.0512], ["Ga", 0.1661, 0.166, 0.0481], ["Ga", 0.3311, 0.4995, 0.0499], ["Ga", 0.5002, 0.8329, 0.0517], ["Ga", 0.4973, 0.3348, 0.0498], ["Ga", 0.6682, 0.6666, 0.0511], ["Ga", 0.8338, 0.998, 0.0487], ["Ga", 0.6664, 0.1636, 0.0501], ["Ga", 0.8364, 0.5028, 0.05], ["Ga", 0.0007, 0.8328, 0.0484], ["Ga", 1.0, 0.3333, 0.0496], ["N", 0.0, 0.5, 0.0624], ["N", 0.1667, 0.8333, 0.0624], ["N", 0.0, 0.0, 0.0624], ["N", 0.1667, 0.3333, 0.0624], ["N", 0.3333, 0.6667, 0.0624], ["N", 0.3333, 0.1667, 0.0624], ["N", 0.5, 0.5, 0.0624], ["N", 0.6667, 0.8333, 0.0624], ["N", 0.5, 0.0, 0.0624], ["N", 0.6667, 0.3333, 0.0624], ["N", 0.8333, 0.6667, 0.0624], ["N", 0.8333, 0.1667, 0.0624], ["Ga", 0.0, 0.5, 0.1002], ["Ga", 0.1667, 0.8333, 0.1002], ["Ga", 0.0, 0.0, 0.1002], ["Ga", 0.1667, 0.3333, 0.1002], ["Ga", 0.3333, 0.6667, 0.1002], ["Ga", 0.3333, 0.1667, 0.1002], ["Ga", 0.5, 0.5, 0.1002], ["Ga", 0.6667, 0.8333, 0.1002], ["Ga", 0.5, 0.0, 0.1002], ["Ga", 0.6667, 0.3333, 0.1002], ["Ga", 0.8333, 0.6667, 0.1002], ["Ga", 0.8333, 0.1667, 0.1002], ["N", 0.1667, 0.6667, 0.1125], ["N", 0.3333, 1.0, 0.1125], ["N", 0.1667, 0.1667, 0.1125], ["N", 0.3333, 0.5, 0.1125], ["N", 0.5, 0.8333, 0.1125], ["N", 0.5, 0.3333, 0.1125], ["N", 0.6667, 0.6667, 0.1125], ["N", 0.8333, 1.0, 0.1125], ["N", 0.6667, 0.1667, 0.1125], ["N", 0.8333, 0.5, 0.1125], ["N", 0.0, 0.8333, 0.1125], ["N", 1.0, 0.3333, 0.1125], ["Ga", 0.1667, 0.6667, 0.1503], ["Ga", 0.3333, 1.0, 0.1503], ["Ga", 0.1667, 0.1667, 0.1503], ["Ga", 0.3333, 0.5, 0.1503], ["Ga", 0.5, 0.8333, 0.1503], ["Ga", 0.5, 0.3333, 0.1503], ["Ga", 0.6667, 0.6667, 0.1503], ["Ga", 0.8333, 1.0, 0.1503], ["Ga", 0.6667, 0.1667, 0.1503], ["Ga", 0.8333, 0.5, 0.1503], ["Ga", 0.0, 0.8333, 0.1503], ["Ga", 1.0, 0.3333, 0.1503], ["N", 0.0, 0.5, 0.1626], ["N", 0.1667, 0.8333, 0.1626], ["N", 0.0, 0.0, 0.1626], ["N", 0.1667, 0.3333, 0.1626], ["N", 0.3333, 0.6667, 0.1626], ["N", 0.3333, 0.1667, 0.1626], ["N", 0.5, 0.5, 0.1626], ["N", 0.6667, 0.8333, 0.1626], ["N", 0.5, 0.0, 0.1626], ["N", 0.6667, 0.3333, 0.1626], ["N", 0.8333, 0.6667, 0.1626], ["N", 0.8333, 0.1667, 0.1626], ["Ga", 0.0, 0.5, 0.2004], ["Ga", 0.1667, 0.8333, 0.2004], ["Ga", 0.0, 0.0, 0.2004], ["Ga", 0.1667, 0.3333, 0.2004], ["Ga", 0.3333, 0.6667, 0.2004], ["Ga", 0.3333, 0.1667, 0.2004], ["Ga", 0.5, 0.5, 0.2004], ["Ga", 0.6667, 0.8333, 0.2004], ["Ga", 0.5, 0.0, 0.2004], ["Ga", 0.6667, 0.3333, 0.2004], ["Ga", 0.8333, 0.6667, 0.2004], ["Ga", 0.8333, 0.1667, 0.2004], ["N", 0.1667, 0.6667, 0.2127], ["N", 0.3333, 1.0, 0.2127], ["N", 0.1667, 0.1667, 0.2127], ["N", 0.3333, 0.5, 0.2127], ["N", 0.5, 0.8333, 0.2127], ["N", 0.5, 0.3333, 0.2127], ["N", 0.6667, 0.6667, 0.2127], ["N", 0.8333, 1.0, 0.2127], ["N", 0.6667, 0.1667, 0.2127], ["N", 0.8333, 0.5, 0.2127], ["N", 0.0, 0.8333, 0.2127], ["N", 1.0, 0.3333, 0.2127], ["H", 0.3333, 1.0, 0.2324], ["H", 0.1667, 0.1667, 0.2324], ["H", 0.3333, 0.5, 0.2324], ["H", 0.5, 0.8333, 0.2324], ["H", 0.6667, 0.6667, 0.2324], ["H", 0.6667, 0.1667, 0.2324], ["H", 0.8333, 0.5, 0.2324], ["H", 0.0, 0.8333, 0.2324], ["H", 1.0, 0.3333, 0.2324], ["Ti", 0.5067, 0.782, 0.8918], ["O", 0.3377, 0.6144, 0.8856], ["O", 0.3901, 0.0433, 0.6794], ["Sr", 0.6138, 0.7029, 0.7146], ["Sr", 0.6687, 0.7591, 0.78], ["Sr", 0.0177, 0.4318, 0.8147], ["O", 0.8474, 0.8191, 0.6921], ["O", 0.5354, 0.8219, 0.6843], ["Sr", 0.0302, 0.7878, 0.8129], ["O", 0.9104, 0.6576, 0.5736], ["O", 0.8258, 0.3771, 0.7408], ["O", 0.1964, 0.6767, 0.8362], ["Sr", 0.6732, 0.0589, 0.7592], ["Sr", 0.3342, 0.405, 0.8022], ["O", 0.1902, 0.4182, 0.8443], ["O", 0.8677, 0.62, 0.6306], ["O", 0.1616, 0.3748, 0.6361], ["Sr", 0.343, 0.407, 0.6668], ["Ti", 0.94, 0.325, 0.945], ["O", 0.3393, 0.8468, 0.9775], ["O", 0.9214, 0.0759, 0.7648], ["Ti", 0.9943, 0.9343, 0.882], ["O", 0.7648, 0.2922, 0.9305], ["O", 0.8229, 0.0446, 0.6421], ["Sr", 0.1463, 0.1854, 0.6067], ["O", 0.8807, 0.4563, 0.6834], ["O", 0.8115, 0.3085, 0.8702], ["Sr", 0.1917, 0.1904, 0.9369], ["Sr", 0.1399, 0.2987, 0.7498], ["Sr", 0.7609, 0.0179, 0.5984], ["O", 0.6474, 0.3745, 0.5771], ["O", 0.2223, 0.3674, 0.5761], ["O", 0.5166, 0.891, 0.8647], ["Sr", 0.4444, 0.9967, 0.9372], ["O", 0.1526, 0.3552, 0.9643], ["O", 0.6752, 0.4351, 0.899], ["Sr", 0.2962, 0.9306, 0.8752], ["Sr", 0.8601, 0.4277, 0.5985], ["Sr", 0.3475, 0.5447, 0.6069], ["O", 0.2985, 0.6991, 0.5768], ["O", 0.9118, 0.796, 0.9069], ["O", 0.7785, 0.6351, 0.9634], ["Sr", 0.476, 0.4599, 0.8822], ["Sr", 0.0731, 0.5978, 0.7491], ["Sr", 0.593, 0.4059, 0.9438], ["O", 0.5708, 0.2562, 0.8136], ["O", 0.9082, 0.1792, 0.8194], ["O", 0.5088, 0.673, 0.9769], ["O", 0.5406, 0.4497, 0.6989], ["Ti", 0.8936, 0.3533, 0.71], ["O", 0.0954, 0.9472, 0.6493], ["O", 0.8245, 0.1804, 0.6945], ["O", 0.5299, 0.0047, 0.5767], ["Sr", 0.7449, 0.8108, 0.935], ["Sr", 0.6911, 0.5968, 0.5986], ["O", 0.5956, 0.5113, 0.7923], ["O", 0.1883, 0.8272, 0.7788], ["Sr", 0.6625, 0.1145, 0.8347], ["O", 0.0421, 0.3352, 0.9178], ["O", 0.4356, 0.6391, 0.8263], ["O", 0.5346, 0.5444, 0.6349], ["O", 0.0756, 0.4177, 0.7174], ["Sr", 0.4838, 0.1769, 0.6051], ["Sr", 0.3668, 0.762, 0.7905], ["O", 0.3124, 0.9103, 0.6156], ["Sr", 0.6059, 0.0441, 0.664], ["Sr", 0.3808, 0.8688, 0.7165], ["Sr", 0.6612, 0.7797, 0.6527], ["Sr", 0.0066, 0.236, 0.8727], ["O", 0.1838, 0.4885, 0.7798], ["O", 0.8505, 0.1621, 0.9639], ["O", 0.8722, 0.9832, 0.8699], ["O", 0.5203, 0.8013, 0.7491], ["O", 0.6066, 0.9424, 0.802], ["Sr", 0.4069, 0.2117, 0.716], ["Sr", 0.6727, 0.4372, 0.6595], ["Ti", 0.2641, 0.0775, 0.6623], ["O", 0.8743, 0.8871, 0.8083], ["O", 0.3888, 0.1741, 0.9634], ["O", 0.2847, 0.1152, 0.5777], ["Sr", 0.6456, 0.4456, 0.7491], ["O", 0.7713, 0.69, 0.7478], ["O", 0.3545, 0.2904, 0.7559], ["O", 0.5255, 0.8259, 0.6173], ["O", 0.1497, 0.1472, 0.8001], ["O", 0.1185, 0.7696, 0.7167], ["O", 0.9978, 0.4984, 0.9625], ["O", 0.5198, 0.134, 0.8951], ["O", 0.479, 0.0834, 0.744], ["Sr", 0.8614, 0.5886, 0.8697], ["O", 0.2372, 0.853, 0.9163], ["O", 0.0045, 0.9641, 0.9605], ["O", 0.86, 0.5317, 0.8171], ["O", 0.5535, 0.6612, 0.5683], ["O", 0.2112, 0.1626, 0.6872], ["Sr", 0.6837, 0.8155, 0.8417], ["Ti", 0.2975, 0.6043, 0.849], ["Sr", 0.3527, 0.1006, 0.7804], ["Sr", 0.0589, 0.8349, 0.6064], ["Sr", 0.9561, 0.0501, 0.6787], ["Ti", 0.6663, 0.4484, 0.8171], ["O", 0.8595, 0.2338, 0.5763], ["Sr", 0.0338, 0.7615, 0.9414], ["Ti", 0.6939, 0.2809, 0.8972], ["O", 0.5301, 0.8351, 0.9251], ["O", 0.7048, 0.2656, 0.6326], ["Ti", 0.962, 0.0742, 0.7995], ["O", 0.9559, 0.9748, 0.5808], ["O", 0.6414, 0.5195, 0.8467], ["O", 0.624, 0.7178, 0.8874], ["Sr", 0.2948, 0.5517, 0.9349], ["Sr", 0.9857, 0.8652, 0.7355], ["O", 0.4059, 0.4217, 0.9261], ["Sr", 0.9907, 0.7186, 0.6759], ["Sr", 0.9302, 0.3083, 0.6516], ["O", 0.3499, 0.2174, 0.6391], ["O", 0.139, 0.1017, 0.8919], ["Ti", 0.4095, 0.8548, 0.5973], ["O", 0.0475, 0.8432, 0.8586]]}, "definitions": "The barrier for holes is the channel's valence edge less the insulator's, and that for electrons is the insulator's conduction edge less the channel's. By our own rule, the glass's valence edge passes over one filled level for every 20 anions, which in oxides usually puts it 0.2 to 0.7 eV under the highest, and with nitrogen can put it further. Its conduction edge passes over up to as many empty levels that are spread over fewer than ten atoms.", "run_times": ["r²SCAN and HSE06 on the channel's crystal (4 atoms): 11 s on 16 vCPUs (Intel Xeon).", "melt, quench and vibrations of the glass with PET-MAD, 6 runs (99 atoms): 885 to 2,100 s each on 4 vCPUs (AMD EPYC, Intel Xeon).", "r²SCAN relaxation of the glass in the DFT code, 6 runs (99 atoms): 234 to 1,157 s each on 16 vCPUs (AMD EPYC, Intel Xeon).", "levels of the glass in the DFT code, once with HSE06 and twice with dielectric-dependent PBE0, 6 runs (99 atoms): 271 to 431 s each on 16 vCPUs (AMD EPYC).", "melt and quench of the insulator on the channel with PET-MAD, 10 runs (287 atoms): 974 to 1,603 s each on 16 vCPUs (AMD EPYC, Intel Xeon).", "r²SCAN relaxation of the stack in the DFT code, 10 runs (377 atoms): 623 to 3,344 s each on 16 vCPUs (AMD EPYC, Intel Xeon)."]}